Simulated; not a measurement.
{"formula": "HfOs", "space_group": "Pm-3m", "property": "Seebeck coefficient against doping and temperature", "of": {"carriers": "holes"}, "method": {"name": "Boltzmann equation at a constant relaxation time, on r²SCAN's bands with spin–orbit coupling", "program": "The DFT code and BoltzTraP2 26.3.1", "known_error": "In our tests on six undoped semimetals at 300 K, it had the wrong sign in four, and missed the measured coefficients by 9 to 177 μV/K. In later tests with the DFT code on ScAs and WSi₂, whose bands overlap by over 1 eV, it had the right signs, and missed their small coefficients by up to 7 μV/K. Our only test on a doped crystal whose bands overlap by over 0.1 eV in r²SCAN was Cu₃SbSe₄, which is really a semiconductor, and there it missed measured coefficients by up to 340 μV/K."}, "notes": ["Each mass is that of one parabolic band with as many holes and the same conductivity or Seebeck coefficient. Those are of the holes alone, and count the undoped crystal's own among them.", "While one sign of carrier conducts, the coefficient depends on how the relaxation time changes with energy, and not on its length. The second set of values has scattering in proportion to the density of states, which in doped crystals missed measurements by more, nearly always falling short, and sometimes had the wrong sign. Among undoped semimetals it had the measured sign in CoSi, NbP, NbAs, TaAs and ScAs, but on r²SCAN's bands not in Fe₂VAl.", "Doping only moves the Fermi level in the static crystal's bands, which is crude at 10²¹ per cm³. Phonon drag and polarons are left out, and whether the crystal can be so doped or so heated isn't calculated."], "caution": "Some of these results are doubtful; see the notes after them.", "structure": {"cell": {"a": 3.244}, "sites": [["Hf", "1a", 0, 0, 0], ["Os", "1b", 0.5, 0.5, 0.5]], "relaxed_in": "r²SCAN", "starting_structure": "a measured one from the Crystallography Open Database"}, "values": {"net_doping_per_cm3": [1e+18, 1e+19, 1e+20, 1e+21], "seebeck_coefficient_microvolt_per_K": {"300 K": [4, 4, 5, 6], "600 K": [9, 9, 10, 11], "900 K": [14, 14, 14, 16]}, "seebeck_coefficient_with_scattering_by_density_of_states_microvolt_per_K": {"300 K": [2, 2, 2, 2], "600 K": [5, 5, 5, 4], "900 K": [7, 7, 7, 6]}, "conductivity_over_relaxation_time_1e18_per_ohm_m_s": {"300 K": [280, 280, 280, 300], "600 K": [280, 280, 280, 300], "900 K": [280, 280, 280, 300]}, "undoped_seebeck_coefficient_microvolt_per_K": {"300 K": 4, "600 K": 9, "900 K": 14}, "undoped_seebeck_coefficient_with_scattering_by_density_of_states_microvolt_per_K": {"300 K": 2, "600 K": 5, "900 K": 7}, "undoped_conductivity_over_relaxation_time_1e18_per_ohm_m_s": {"300 K": 270, "600 K": 280, "900 K": 280}, "undoped_carriers_of_each_sign_per_cm3": {"300 K": 1.3e+21, "600 K": 1.3e+21, "900 K": 1.3e+21}, "fermi_level_below_the_valence_band_top_eV": {"300 K": [0.67, 0.67, 0.69, 0.81], "600 K": [0.67, 0.67, 0.69, 0.81], "900 K": [0.67, 0.67, 0.68, 0.8]}, "conductivity_mass_in_electron_masses": {"300 K": [0.21, 0.21, 0.21, 0.23], "600 K": [0.21, 0.21, 0.21, 0.24], "900 K": [0.21, 0.21, 0.22, 0.24]}, "seebeck_mass_in_electron_masses": {"300 K": [0.61, 0.61, 0.62, 0.7], "600 K": [0.64, 0.64, 0.64, 0.68], "900 K": [0.64, 0.65, 0.65, 0.69]}, "highest_power_factor_over_relaxation_time_1e10_W_per_m_K2_s": {"300 K": 1.1, "600 K": 3.7, "900 K": 8.2}, "doping_at_that_power_factor_per_cm3": {"300 K": 1e+21, "600 K": 1e+21, "900 K": 1e+21}, "seebeck_coefficient_at_that_power_factor_microvolt_per_K": {"300 K": 6, "600 K": 11, "900 K": 16}, "overlap_of_these_bands_eV": 1.31}, "ground_state": {"method": "r²SCAN", "program": "dft", "energy_above_hull_meV_per_atom": 0, "magnetic_order": "none"}, "notes_on_the_results": {"notes": ["The undoped crystal's own electrons and holes change the coefficient by 10 μV/K or more up to 10²¹ per cm³ at 300 K, up to 10²¹ at 600 K and up to 10²¹ at 900 K, and the second set's often at heavier doping and lower temperature too. Those values hang on the overlap, and on giving electrons and holes the same relaxation time. HSE06 gives these bands no gap.", "The bands have an overlap of 1.31 eV, against an overlap of 1.48 eV without spin–orbit coupling. A narrow gap or an overlap can change much with the method, and these results with it.", "Within 0.3 eV of their top, the valence bands have maxima at M (3 valleys) and at M (3 valleys, 0.09 eV lower). Valleys with a barrier of under 15 meV between them count as one.", "BoltzTraP2 interpolated the bands from 704 k-points that symmetry leaves distinct, and misses further points in and around the overlap by about 1 meV.", "If the real crystal has a gap, even HSE06 may leave it too narrow or closed, since the structure was relaxed without one, which can move the bonds that set it.", "The undoped values hang on the overlap, and the coefficient above all on the assumption that electrons and holes have the same relaxation time.", "The highest power factor is sought among the dopings of 10¹⁷ to 10²¹ per cm³ that give the coefficient the carriers' own sign, and leave the Fermi level within 0.5 eV of the overlap. At 300, 600 and 900 K it is still rising at one of those limits. At 300, 600 and 900 K its coefficient is under 100 μV/K in size, so the carriers' own conduction of heat would leave a poor thermoelectric."]}, "run_times": {"this_property": ["r²SCAN+SOC single point with band energies, 4 runs (2 atoms, 1,458 k-points): from 13 s (bands at 55 k-points) to 27 s (bands at 249 k-points) on 4 vCPUs (Intel Xeon), summing to 89 s.", "BoltzTraP2, band interpolation and Boltzmann transport (2 atoms, 6 bands, 704 irreducible k-points): 70 s on 4 vCPUs (AMD EPYC).", "BoltzTraP2, band interpolation and search for valleys (2 atoms, 6 bands, 704 irreducible k-points): 64 s on 4 vCPUs (AMD EPYC).", "Together these used 15 vCPU-minutes."]}}